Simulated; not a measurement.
{"title": "Si₂H₅* → SiH(SiH₃)* + H*, at the two atoms of one dimer (Ge–Si₂H₅ and Ge–H) on Ge(001)-2×1", "sort": "decomposition of an adsorbed fragment", "process": "epitaxy on Ge from the vapour, or its doping, pretreatment or contamination", "equation": "Si₂H₅* → SiH(SiH₃)* + H*", "surface": "Ge(001)-2×1: rows of dimers, eight to a cell. It is clean but for the reacting site. The site is the two atoms of one dimer (Ge and Ge), of which the first bears Si₂H₅ and the second H. In the equation, * marks a group on the surface.", "series": [{"series": "decomposition of an adsorbed fragment, as the reaction changes (crystal: Ge; face: (001)-2×1; cover of the other sites: none; site: the two atoms of one dimer; other atom's group: H)", "what_changes": "the reaction", "here": "Si₂H₅* → SiH(SiH₃)* + H*, at the two atoms of one dimer (Ge–Si₂H₅ and Ge–H)"}, {"series": "decomposition of an adsorbed fragment, as the crystal changes (reaction: Si₂H₅* → SiH(SiH₃)* + H*; face: (001)-2×1; cover of the other sites: none; site: the two atoms of one dimer; other atom's group: H)", "what_changes": "the crystal", "here": "Ge, at the two atoms of one dimer (Ge–Si₂H₅ and Ge–H)"}, {"series": "decomposition of an adsorbed fragment, as the site changes (reaction: Si₂H₅* → SiH(SiH₃)* + H*; crystal: Ge; face: (001)-2×1; cover of the other sites: none; other atom's group: H)", "what_changes": "the site", "here": "at the two atoms of one dimer (Ge–Si₂H₅ and Ge–H)"}], "method": {"slab": "The slab has 7 atomic layers, and was built at the bulk's r²SCAN+rVV10 lattice constants. Its lowest two layers are held, as is the underside's ending of H. The top's reconstruction and cover were chosen, and weren't tested against others. For this record DFT relaxed all but the 64 held atoms of the slab's 152 (Ge₁₁₂Si₂H₃₈), in a periodic cell of 16.00 by 16.00 Å at 90° (2.56 nm²) that is 27.5 Å high.", "dft": "Plane-wave PAW DFT in our DFT code, with a cutoff of 510 eV (around which the plane waves fade out), the single k-point (0.25, 0.25), Gaussian smearing of 0.02 eV and a dipole correction. Structures were converged on r²SCAN+rVV10's own forces, to 0.03 eV/Å unless a doubt says otherwise, by our optimiser, in which a learned potential only chooses the next point. Each energy is then a single point with a search for lower electronic states, magnetic ones included. The values in HSE06-D3(BJ), rev-vdW-DF2 and RPBE are such single points on r²SCAN+rVV10's structures, and not those methods' own minima or saddles. RPBE has no dispersion term, so can put a state that dispersion binds, as it does a large adsorbed molecule, far too high.", "search": "Paths were searched with the potential PET-MAD (PET-MAD-S 1.6, learned from r²SCAN without spin), with D3(BJ) added. From 7 choices of reacting atoms it relaxed 311 poses with the bonds half made, tried to climb from 45 of them to saddles, and drove the bonds from 30 other starts, and found 14 paths, repeats included. The choices were of these sorts: the group's H moves to a surface Ge atom that is two bonds from its site, and its Si atom bonds to a surface Ge atom that is bonded to its site; the group's H moves to a surface Ge atom that is two bonds from its site, and its Si atom bonds to a surface Ge atom that is two bonds from its site; the group's H moves to a surface Ge atom that is three or more bonds from its site, and its Si atom bonds to a surface Ge atom that is bonded to its site; the group's H moves to a surface Ge atom that is three or more bonds from its site, and its Si atom bonds to a surface Ge atom that is two bonds from its site. 4 of the lowest paths were then tried in DFT. A path, or another reaction altogether, may exist.", "zero_point_terms": "They are harmonic, from the vibrations of 16 atoms at and around the reacting bonds, with all the others held. Each is for r²SCAN+rVV10's own states, and needn't suit a method whose value is between others.", "warnings": "The optimiser's points go through the program's interface for dynamics, which can warn of a trajectory's energy whenever the search jumps to an unrelated structure. A real change of electronic state at a given structure shows against its single point, and is then listed as a doubt."}, "known_errors": ["This sort of step missed our check against measurements. Against a barrier that we estimated from the measured lifetime of SiH₃ on Si(001) and an assumed prefactor, with zero-point terms added and the lowest of our mechanisms, r²SCAN+rVV10 was 0.34 eV too low (36% of its size). On the same structures the error was 0.34 eV (37%) in HSE06-D3(BJ), 0.53 eV (56%) in rev-vdW-DF2, 0.40 eV (43%) in RPBE.", "In 94 random steps of this kind, a second search with two to four times the tries found a path more than 0.1 eV lower, or one with no barrier, in 6, where barriers averaged 1.0 eV. Six slower ones hadn't ended, and neither search can find a mechanism that wasn't among its routes.", "On our structures, mostly of non-metals, VASP's single points repeated 133 of r²SCAN+rVV10's barriers to 0.008 eV on average (1% of their mean size), and 159 reaction energies to 0.012 eV (1%). A finer k-mesh moved such values by under 0.01 eV on average (under 1%), and by 0.17 eV at most.", "Energies are electronic ones, extrapolated to no smearing, with no zero-point, thermal or entropy terms and no spin–orbit coupling. They hold for this slab and coverage, and the slab's size wasn't varied for this case."], "doubts": ["Some of these results are doubtful; see the notes after them."], "reacting_bonds": {"where_the_product's_search_began": "the group's H moves to a surface Ge atom that is two bonds from its site, and its Si atom bonds to a surface Ge atom that is two bonds from its site", "bonds_to_form": ["H152–Ge7", "Si146–Ge15"], "bonds_to_break": ["Si146–H152"]}, "outcome": "No path for this step was found, so the barrier is unknown. One search ended thus: “The search hadn't ended after 540 DFT calculations.” The surface after the step is the product that the potential put first, relaxed by DFT. The lowest product found is another.", "values": [{"quantity": "barrier", "definition": "No path was found.", "eV": null}, {"quantity": "reaction energy", "definition": "The energy of the surface after the step less that of the surface before the step. It's negative where the step releases energy.", "eV": {"r²SCAN+rVV10": 0.17, "HSE06-D3(BJ)": 0.38, "rev-vdW-DF2": 0.53, "RPBE": 0.35}, "agreement": "The slab's 3 methods with dispersion agree on the sign, and span 0.36 eV, or 212% of r²SCAN+rVV10's value. RPBE, without dispersion, has the same sign as r²SCAN+rVV10.", "zero_point_term_to_add_eV": {"r²SCAN+rVV10": -0.01}}, {"quantity": "reaction energy to the lowest product found", "definition": "The same equation's energy, to the lowest product of a separate search over sites and conformers, which was built by rule and relaxed by DFT. No path to that product was calculated. This case's series take this value. Its route or site, before it relaxed: the group's Si atom bridges to a Ge atom of the next dimer along the row, and what it loses takes that dimer's other atom. In it Ge15 is bonded to Ge27, Si146, Ge16 and Ge31; Ge16 is bonded to H151, Ge28, Ge32 and Ge15; Si146 is bonded to H152, Si147, Ge11 and Ge15; H151 is bonded to Ge16.", "eV": {"r²SCAN+rVV10": -0.17, "HSE06-D3(BJ)": -0.06, "rev-vdW-DF2": 0.01, "RPBE": -0.04}, "agreement": "The slab's 3 methods with dispersion lie on both sides of zero, and span 0.18 eV, or 106% of r²SCAN+rVV10's value. RPBE, without dispersion, has the same sign as r²SCAN+rVV10."}], "notes": ["The search met a form of the surface 0.03 eV below the one that it began from, and energies count from the lower. A state that doesn't share that form may be too high by about as much."], "states": {"about": "All of these are r²SCAN+rVV10's, unless a key names another method. An atom's number is its place in the cell, and a bonded neighbour is any atom within about 1.3 times the sum of the covalent radii, which at a saddle can be a mere contact. Energies count from the surface before the step, with any arriving gas far away. Stiff vibrations are the harmonic ones above 1300 cm⁻¹, of the atoms around the reacting bonds alone. Bader's charges are left out where their basins were doubtful, and on a slab with covalent bonds between like atoms, where their signs can mislead. Löwdin's are on another scale, and are too positive by the electrons that their orbitals miss, as their mean shows. Atoms' moments are Hirshfeld's. A slab's gap and edges are those of the whole thin slab at its k-points, surface states and underside included, so they aren't the material's own. Those points omit Γ, so they can overstate even the slab's gap, and serve only to compare states. The dipole is the whole cell's, and is positive where its positive end is on top.", "in_order": [{"state": "the surface before the step", "is": "a minimum", "energy_eV": 0.0, "lengths_Å": {"H152–Ge7": 5.86, "Si146–Ge15": 4.44, "Si146–H152": 1.49}, "stiff_vibrations_per_cm": [2052, 2184, 2197, 2202, 2213], "bonded_neighbours_Å": {"Ge7": "Ge8 2.51, Ge19 2.52, Ge23 2.53", "Ge15": "Ge16 2.51, Ge31 2.52, Ge27 2.53", "Si146": "H152 1.49, H151 1.49, Si147 2.34, Ge11 2.38", "H152": "Si146 1.49"}, "loewdin_charges_e": {"Ge7": -0.11, "Ge15": -0.1, "Si146": 0.28, "H152": -0.05, "mean of all atoms": 0.03}, "gap_eV": {"r²SCAN+rVV10": 0.78, "HSE06-D3(BJ)": 1.13}, "band_edges_from_the_vacuum_eV": {"r²SCAN+rVV10": {"highest_filled": -5.04, "lowest_empty": -4.27}, "HSE06-D3(BJ)": {"highest_filled": -5.15, "lowest_empty": -4.02}}, "dipole_e_Å": 0.02}, {"state": "the surface after the step", "is": "a minimum", "energy_eV": 0.17, "lengths_Å": {"H152–Ge7": 1.54, "Si146–Ge15": 2.47, "Si146–H152": 6.04}, "stiff_vibrations_per_cm": [2046, 2143, 2199, 2212, 2217], "bonded_neighbours_Å": {"Ge7": "H152 1.54, Ge23 2.47, Ge19 2.47, Ge8 2.52", "Ge15": "Ge27 2.45, Ge16 2.52, Ge31 2.54, Si146 2.47", "Si146": "H151 1.50, Si147 2.34, Ge11 2.47, Ge15 2.47", "H152": "Ge7 1.54"}, "loewdin_charges_e": {"Ge7": 0.09, "Ge15": -0.04, "Si146": 0.23, "H152": -0.01, "mean of all atoms": 0.03}, "moments_muB": {"cell": 0.0, "Ge8": 0.52, "Ge16": -0.52}, "gap_eV": {"r²SCAN+rVV10": 0.69, "HSE06-D3(BJ)": 1.03}, "band_edges_from_the_vacuum_eV": {"r²SCAN+rVV10": {"highest_filled": -5.0, "lowest_empty": -4.31}, "HSE06-D3(BJ)": {"highest_filled": -5.11, "lowest_empty": -4.08}}, "dipole_e_Å": 0.01}]}, "structures": {"about": "Positions in Å of the reacting groups and the atoms that hold them, with the vacuum along +z. The slab is periodic in its plane, so two bonded atoms may be printed a cell apart. The minima and saddles are r²SCAN+rVV10's.", "the surface before the step": "Ge7 8.57 4.03 15.73; Ge8 10.96 3.95 14.94; Ge11 8.65 8.01 15.30; Ge15 8.57 11.99 15.73; Ge16 10.95 12.05 14.94; Ge19 8.07 2.14 14.13; Ge23 8.12 5.91 14.11; Ge27 8.11 10.10 14.11; Ge31 8.08 13.87 14.13; Si146 7.85 8.00 17.54; Si147 5.59 7.38 17.61; H151 8.59 6.98 18.34; H152 8.04 9.33 18.17", "the surface after the step": "Ge7 8.68 3.98 15.36; Ge8 11.20 4.03 15.40; Ge11 8.73 8.24 15.35; Ge15 8.66 11.79 15.34; Ge16 11.18 11.93 15.33; Ge19 8.09 1.90 14.16; Ge23 8.07 6.08 14.21; Ge27 8.18 10.00 13.74; Ge31 8.07 -1.98 14.27; Si146 8.05 10.01 16.93; Si147 9.00 10.03 19.07; H151 6.56 9.98 17.00; H152 8.19 3.97 16.82"}, "notes_on_the_results": {"doubts": ["A further relaxation, which began with an unpaired electron on each lone dangling bond, lowered the surface after the step by 0.09 eV in r²SCAN+rVV10, and the values use that form. The way to it wasn't calculated, and any other state with two such bonds may be too high by about as much."]}, "run_times": ["relaxations with the learned potential PET-MAD and D3(BJ) (152 atoms): 131 s on 8 vCPUs (AMD EPYC).", "r²SCAN+rVV10 relaxation in our DFT code, with the learned potential PET-MAD choosing the steps, 16 runs (152 to 154 atoms): 181 to 3,481 s each on 16 vCPUs (AMD EPYC, Intel Xeon).", "r²SCAN+rVV10 single point in our DFT code, with a search for lower electronic states, 15 runs (152 atoms): 240 to 1,492 s each on 16 vCPUs (AMD EPYC, Intel Xeon, Intel Xeon 6975P-C, Intel Xeon Platinum 8488C).", "search for the step's paths with the learned potential PET-MAD and D3(BJ), 2 runs (152 atoms): 6,813 to 11,570 s each on 16 vCPUs (AMD EPYC).", "r²SCAN+rVV10 search for saddles and their ends in our DFT code, with the learned potential PET-MAD choosing the steps, 2 runs (152 atoms): 22,071 to 53,017 s each on 16 vCPUs (AMD EPYC, Intel Xeon).", "search for the lowest product with the learned potential PET-MAD and D3(BJ) (152 atoms): 571 s on 16 vCPUs (AMD EPYC).", "rev-vdW-DF2 single point in our DFT code, with a search for lower electronic states, 3 runs (152 atoms): 363 to 546 s each on 16 vCPUs (Intel Xeon).", "RPBE single point in our DFT code, with a search for lower electronic states, 3 runs (152 atoms): 234 to 324 s each on 16 vCPUs (AMD EPYC, Intel Xeon).", "HSE06-D3(BJ) single point in our DFT code, with a search for lower electronic states, 3 runs (152 atoms): 42 to 67 s each on one H100.", "r²SCAN+rVV10 force constants by finite differences in our DFT code, 2 runs (152 atoms): 2,602 to 15,113 s each on 16 vCPUs (AMD EPYC, Intel Xeon)."]}